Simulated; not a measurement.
{"formula": "Rb2Pd3S4", "space_group": "Fmmm", "property": "electric field gradients and quadrupole couplings", "method": {"name": "r²SCAN", "program": "dft", "known_error": "In our tests on 74 crystals, 83 quadrupole couplings of various elements lay typically 10% from the measured ones, and within 25% four times in five, though small ones can be far off."}, "notes": ["The gradients are for atoms at rest. Vzz is the tensor's principal value of largest size. A coupling is the size of eQVzz/h, for the isotope's tabulated quadrupole moment Q (Stone, IAEA, INDC(NDS)-0833, 2021). A site's number counts its element's sites in the structure's order.", "The remaining notes are on the crystal's structure and ground state.", "The gap in r²SCAN is typically 20 to 30% too narrow, by our tests."], "caution": "Some of these results are doubtful; see the notes after them.", "structure": {"cell": {"a": 6.27, "b": 10.602, "c": 13.542}, "sites": [["Rb", "8i", 0, 0, 0.3412], ["Pd", "4a", 0, 0, 0], ["Pd", "8e", 0.25, 0.25, 0], ["S", "16m", 0, 0.168, 0.1135]], "relaxed_in": "r²SCAN", "starting_structure": "a calculated one from the Materials Project"}, "values": {"sites": {"Rb": {"Vzz_1e21_V_per_m2": -2.99, "asymmetry": 0.06, "Vzz_axis": "along b (towards a neighbouring S)", "isotope": "87Rb", "quadrupole_coupling_size_MHz": 9.64, "highest_NQR_line_MHz": 4.82}, "Pd1": {"Vzz_1e21_V_per_m2": null}, "Pd2": {"Vzz_1e21_V_per_m2": null}, "S": {"Vzz_1e21_V_per_m2": -1.74, "asymmetry": 0.4, "isotope": "33S", "quadrupole_coupling_size_MHz": 2.92, "highest_NQR_line_MHz": 1.5}}}, "ground_state": {"method": "r²SCAN", "program": "dft", "energy_above_hull_meV_per_atom": 0, "magnetic_order": "none"}, "notes_on_the_results": {"notes": ["In 10²¹ V/m², Vzz comes out as +5.0 (asymmetry 0.28) at Pd1 and +5.29 (asymmetry 0.76) at Pd2. That isn't given as a value, since it's what is left of large parts that cancel, on which our codes have disagreed."]}, "run_times": {"this_property": ["r²SCAN single point with electric field gradients (9 atoms, 192 k-points): 5 s on 4 vCPUs (AMD EPYC)."]}}